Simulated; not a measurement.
{"material": "amorphous P₀.₆Ho₀.₄O₂.₁ on GaN", "family": "amorphous insulators on GaN and silicon carbide", "design": {"channel": "GaN", "host": "P", "guest": "Ho", "share": 0.4, "nitrogen": 0}, "what": "one cell of amorphous P₀.₆Ho₀.₄O₂.₁", "formula": "Ho14O71P20", "method": "Quenched from the melt with the learned potential PET-MAD, which also gave the vibrations, and relaxed with its cell in r²SCAN (our DFT code). The gap with vibrations is from one snapshot, so its difference from the gap at rest is noisy. A gap is at Γ. It passes over one filled level for every 20 anions, and up to as many empty ones that are spread over fewer than ten atoms. The optical permittivity is from r²SCAN in VASP.", "check_against_measurements": {"summary": "Barriers for holes were compared with 18 photoemission values from three groups, mostly of simple oxides on GaN. A change of insulator within one group's values was 0.63 eV off, against 1.03 eV for predicting no change, but among the metal oxides alone it was hardly better than predicting no change. Barriers for electrons failed the same check (1.6 eV off, no better than no change), and oxynitrides, the interface's own dipole and the other properties are unchecked.", "properties": {"barrier for holes": {"bar": "missed, with an error in a change of 0.63 eV, where 0.5 was allowed and predicting no change gives 1.03", "least_change_taken_as_resolved": "0.65 eV"}}, "failed": {"barrier for electrons": "an error in a change of 1.63 eV, against a bar of 0.50 and 1.60 for predicting no change"}}, "known_limit": "Against 12 measured cases on GaN and SiC, ten of this method's conduction edges were within about 0.8 eV, as often high as low. MgO's was about 3 eV too low, and that of an oxide of Al and Ti 1.5 eV too high. So a change in the barrier for electrons between insulators was no better than predicting none. Where our DFT code holds a lanthanide's 4f shell in the core, it uses pslibrary's PAW files with an added f projector. That projector was set by agreement with VASP, so a repeat in VASP isn't wholly independent.", "caveats": ["The learned potential treated Ho as Y. DFT has Ho with its 4f shell in the core, so the edges leave out any 4f levels.", "By our own rule, a cell is partly crystallised if its cations' strongest Bragg peak is over half a perfect crystal's. Glassy ones have 0.15 to 0.4 of it, and some lie between.", "The hybrid's gaps of these glasses can miss those of real films by about 2 eV either way. Silica's is 9.9 eV against a measured 8.9 (Afanas'ev and Stesmans, 2000), and MgO's barriers on GaN are 2.3 eV for holes and 0.1 for electrons, against a measured 1.2 and 2.8 (Supardan and colleagues, 2019)."], "quench_ps": 14.1, "partly_crystallised": false, "density_g_cm3": 4.563, "optical_permittivity_zz": 2.689, "gap_ev": {"r2scan": 5.496, "hse06": 6.629, "dielectric_dependent_pbe0": 8.623, "dielectric_dependent_pbe0_with_vibrations": 8.327}, "cations": {"Ho": {"anions_around": 6.857, "median_bond_angstrom": 2.287}, "P": {"anions_around": 4.0, "median_bond_angstrom": 1.531}}, "largest_force_left_ev_angstrom": 0.027, "structure_from_learned_potential": {"lattice_angstrom": [[11.481, 0.0, 0.0], [0.0, 11.481, 0.0], [0.0, 0.0, 11.481]], "sites_fractional": [["O", 0.9806, 0.3598, 0.4508], ["Ho", 0.001, 0.2456, 0.1018], ["P", 0.9799, 0.9441, 0.1729], ["O", 0.3479, 0.9335, 0.7517], ["Ho", 0.2635, 0.5575, 0.1992], ["Ho", 0.4052, 0.5125, 0.6891], ["O", 0.8009, 0.231, 0.139], ["O", 0.1966, 0.6204, 0.3636], ["O", 0.9025, 0.4041, 0.1911], ["O", 0.3593, 0.5087, 0.5018], ["O", 0.2017, 0.0952, 0.7544], ["O", 0.9003, 0.2665, 0.9327], ["O", 0.8646, 0.8812, 0.1267], ["P", 0.6959, 0.4185, 0.6539], ["O", 0.0104, 0.3401, 0.7571], ["P", 0.3398, 0.9289, 0.4085], ["Ho", 0.1756, 0.2717, 0.6881], ["P", 0.9686, 0.53, 0.2062], ["Ho", 0.2853, 0.7445, 0.8375], ["Ho", 0.5112, 0.7649, 0.1089], ["O", 0.7124, 0.0228, 0.5416], ["O", 0.426, 0.9226, 0.2989], ["O", 0.0497, 0.4194, 0.9637], ["O", 0.9634, 0.9633, 0.2995], ["O", 0.7021, 0.8437, 0.6631], ["Ho", 0.7038, 0.3308, 0.9393], ["P", 0.4196, 0.4902, 0.9779], ["O", 0.2988, 0.7977, 0.4228], ["O", 0.4134, 0.6987, 0.7084], ["O", 0.414, 0.9565, 0.5112], ["O", 0.0589, 0.221, 0.3007], ["O", 0.9319, 0.6071, 0.1065], ["O", 0.405, 0.1283, 0.2241], ["O", 0.1498, 0.8835, 0.8042], ["O", 0.5319, 0.7093, 0.4924], ["P", 0.7995, 0.8439, 0.0102], ["O", 0.2294, 0.2978, 0.8772], ["P", 0.7717, 0.9517, 0.6348], ["P", 0.4199, 0.4503, 0.4043], ["O", 0.9409, 0.5774, 0.3231], ["O", 0.3802, 0.3098, 0.6555], ["O", 0.6987, 0.3367, 0.7577], ["O", 0.2023, 0.2416, 0.0956], ["P", 0.1206, 0.5821, 0.6478], ["P", 0.4939, 0.0314, 0.235], ["O", 0.24, 0.9309, 0.0412], ["O", 0.3375, 0.3951, 0.0428], ["O", 0.1827, 0.9455, 0.597], ["O", 0.6591, 0.1453, 0.9128], ["P", 0.195, 0.8178, 0.0893], ["O", 0.7328, 0.3401, 0.3198], ["O", 0.2383, 0.0056, 0.371], ["O", 0.0876, 0.1787, 0.5125], ["O", 0.3823, 0.1836, 0.9827], ["O", 0.5989, 0.0685, 0.3029], ["P", 0.9598, 0.3737, 0.8744], ["O", 0.6949, 0.4209, 0.1153], ["Ho", 0.6912, 0.1846, 0.4434], ["P", 0.7694, 0.3478, 0.1949], ["O", 0.0059, 0.0495, 0.1003], ["O", 0.4174, 0.8066, 0.9553], ["O", 0.7064, 0.6006, 0.4117], ["P", 0.1837, 0.7216, 0.4445], ["O", 0.3377, 0.405, 0.3077], ["O", 0.8911, 0.1552, 0.4297], ["O", 0.5159, 0.9719, 0.1163], ["O", 0.7679, 0.0342, 0.7535], ["O", 0.7661, 0.967, 0.9579], ["O", 0.1979, 0.4739, 0.6572], ["O", 0.7804, 0.5201, 0.657], ["Ho", 0.2546, 0.1997, 0.3054], ["P", 0.6859, 0.0287, 0.8622], ["P", 0.4301, 0.2496, 0.5475], ["O", 0.5723, 0.4657, 0.6393], ["O", 0.1573, 0.7223, 0.0007], ["O", 0.7328, 0.3468, 0.5444], ["O", 0.5762, 0.96, 0.8364], ["O", 0.4336, 0.5759, 0.0804], ["O", 0.1981, 0.6784, 0.5758], ["O", 0.5264, 0.4333, 0.9289], ["O", 0.4889, 0.3406, 0.4511], ["O", 0.0939, 0.4856, 0.1884], ["O", 0.0782, 0.7951, 0.4325], ["P", 0.9987, 0.2336, 0.4249], ["Ho", 0.8561, 0.5024, 0.4825], ["Ho", 0.0323, 0.9773, 0.4824], ["P", 0.2147, 0.9664, 0.7238], ["O", 0.5315, 0.171, 0.5659], ["O", 0.6911, 0.7803, 0.0427], ["O", 0.9001, 0.9345, 0.6117], ["O", 0.1135, 0.6355, 0.7709], ["O", 0.3451, 0.5453, 0.8822], ["O", 0.5782, 0.7213, 0.279], ["Ho", 0.4057, 0.9944, 0.9416], ["Ho", 0.5081, 0.8399, 0.6381], ["O", 0.867, 0.4718, 0.8727], ["O", 0.8819, 0.7824, 0.9301], ["Ho", 0.9875, 0.6223, 0.927], ["O", 0.0077, 0.5711, 0.5865], ["P", 0.5889, 0.6511, 0.3897], ["P", 0.2847, 0.2708, 0.9921], ["O", 0.5078, 0.5342, 0.3457], ["O", 0.0772, 0.8455, 0.1593], ["O", 0.2798, 0.7558, 0.1725], ["O", 0.3239, 0.2051, 0.4817]]}, "structure_after_r2scan": {"lattice_angstrom": [[11.333, -0.205, -0.042], [-0.205, 11.296, -0.019], [-0.042, -0.019, 11.559]], "sites_fractional": [["O", 0.9785, 0.3598, 0.4494], ["Ho", 0.0016, 0.2405, 0.1021], ["P", 0.9819, 0.9389, 0.1697], ["O", 0.3449, 0.9359, 0.7537], ["Ho", 0.2711, 0.5592, 0.2068], ["Ho", 0.4064, 0.5115, 0.696], ["O", 0.8154, 0.2087, 0.1675], ["O", 0.1955, 0.6162, 0.3671], ["O", 0.9052, 0.4015, 0.1806], ["O", 0.3589, 0.5123, 0.511], ["O", 0.1964, 0.0944, 0.7644], ["O", 0.8885, 0.2588, 0.9402], ["O", 0.8633, 0.8755, 0.1208], ["P", 0.6964, 0.4224, 0.6533], ["O", 0.0035, 0.3278, 0.7638], ["P", 0.34, 0.9324, 0.4107], ["Ho", 0.1715, 0.2697, 0.6958], ["P", 0.9683, 0.5325, 0.199], ["Ho", 0.2856, 0.7447, 0.8345], ["Ho", 0.509, 0.7749, 0.1097], ["O", 0.7056, 0.015, 0.5423], ["O", 0.4249, 0.9288, 0.3006], ["O", 0.0477, 0.4132, 0.9662], ["O", 0.9656, 0.9569, 0.2956], ["O", 0.7062, 0.8385, 0.6686], ["Ho", 0.6963, 0.3328, 0.9336], ["P", 0.4214, 0.4979, 0.9801], ["O", 0.2992, 0.7981, 0.4246], ["O", 0.4155, 0.6998, 0.7084], ["O", 0.4152, 0.9623, 0.5133], ["O", 0.0569, 0.2224, 0.2986], ["O", 0.9291, 0.6087, 0.1001], ["O", 0.4006, 0.1346, 0.2224], ["O", 0.1441, 0.8751, 0.8003], ["O", 0.5339, 0.7237, 0.488], ["P", 0.7978, 0.8396, 0.0033], ["O", 0.2333, 0.3027, 0.8785], ["P", 0.7731, 0.9506, 0.6346], ["P", 0.4138, 0.455, 0.4111], ["O", 0.9367, 0.5762, 0.3154], ["O", 0.3773, 0.3065, 0.6524], ["O", 0.6933, 0.3369, 0.7542], ["O", 0.2024, 0.2402, 0.0944], ["P", 0.1191, 0.5771, 0.6472], ["P", 0.4912, 0.0406, 0.2348], ["O", 0.2435, 0.9343, 0.0391], ["O", 0.3413, 0.3991, 0.0469], ["O", 0.1798, 0.9522, 0.5989], ["O", 0.6573, 0.1426, 0.9123], ["P", 0.1971, 0.8176, 0.0854], ["O", 0.7474, 0.343, 0.3278], ["O", 0.235, 0.0041, 0.373], ["O", 0.0981, 0.1844, 0.5062], ["O", 0.3852, 0.1881, 0.9823], ["O", 0.5977, 0.0821, 0.303], ["P", 0.9542, 0.3648, 0.8796], ["O", 0.6911, 0.3857, 0.1191], ["Ho", 0.6971, 0.1819, 0.4462], ["P", 0.7767, 0.331, 0.2016], ["O", 0.0117, 0.0455, 0.0976], ["O", 0.4157, 0.8105, 0.9552], ["O", 0.6984, 0.5997, 0.4124], ["P", 0.1824, 0.7186, 0.4477], ["O", 0.3268, 0.4022, 0.3186], ["O", 0.8955, 0.1464, 0.4353], ["O", 0.5148, 0.9802, 0.1175], ["O", 0.7696, 0.0401, 0.7499], ["O", 0.7699, 0.9649, 0.9502], ["O", 0.1967, 0.4695, 0.6606], ["O", 0.7883, 0.5228, 0.6547], ["Ho", 0.2521, 0.2003, 0.3096], ["P", 0.688, 0.0275, 0.8577], ["P", 0.4352, 0.2506, 0.5469], ["O", 0.574, 0.4736, 0.6413], ["O", 0.1577, 0.7216, 0.9958], ["O", 0.7293, 0.349, 0.5441], ["O", 0.5759, 0.9557, 0.8292], ["O", 0.4388, 0.5842, 0.0824], ["O", 0.1996, 0.6776, 0.5786], ["O", 0.5284, 0.444, 0.9287], ["O", 0.491, 0.3509, 0.454], ["O", 0.0971, 0.4977, 0.1816], ["O", 0.076, 0.7906, 0.4365], ["P", 0.0015, 0.2337, 0.4235], ["Ho", 0.8516, 0.5003, 0.4742], ["Ho", 0.0342, 0.9763, 0.4777], ["P", 0.2098, 0.9659, 0.7265], ["O", 0.5407, 0.1798, 0.5693], ["O", 0.6841, 0.777, 0.0332], ["O", 0.9026, 0.9409, 0.6091], ["O", 0.1091, 0.6301, 0.7692], ["O", 0.3447, 0.5499, 0.8853], ["O", 0.5845, 0.7314, 0.2767], ["Ho", 0.4093, 0.999, 0.9378], ["Ho", 0.5109, 0.8447, 0.6379], ["O", 0.8628, 0.4643, 0.8758], ["O", 0.8789, 0.7765, 0.9247], ["Ho", 0.9869, 0.6209, 0.9236], ["O", 0.009, 0.5626, 0.579], ["P", 0.5871, 0.661, 0.3871], ["P", 0.2863, 0.2728, 0.9937], ["O", 0.4899, 0.548, 0.3423], ["O", 0.0787, 0.8409, 0.1558], ["O", 0.2824, 0.7568, 0.1692], ["O", 0.3362, 0.1957, 0.4745]]}, "run_times": ["r²SCAN and HSE06 on the channel's crystal in our DFT code (4 atoms): 11 s on 16 vCPUs (Intel Xeon).", "melt, quench and vibrations of the glass with PET-MAD, 6 runs (105 atoms): 837 to 3,979 s each on 4 vCPUs (AMD EPYC, Intel Xeon).", "r²SCAN relaxation of the glass in our DFT code, 6 runs (105 atoms): 219 to 714 s each on 16 vCPUs (Intel Xeon).", "levels of the glass in our DFT code, once with HSE06 and twice with dielectric-dependent PBE0, 6 runs (105 atoms): 305 to 453 s each on 16 vCPUs (Intel Xeon).", "melt and quench of the insulator on the channel with PET-MAD, 10 runs (289 atoms): 990 to 1,743 s each on 16 vCPUs (AMD EPYC, Intel Xeon).", "r²SCAN relaxation of the stack in our DFT code, 10 runs (379 atoms): 553 to 1,644 s each on 16 vCPUs (Intel Xeon)."]}